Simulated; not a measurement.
{"formula": "Rb2Ag2BaCl6", "space_group": "C2/m", "property": "band gap", "method": {"name": "HSE06, without phonons or spin–orbit coupling, but for the values that name the coupling", "program": "dft"}, "notes": ["Coordinates of k are in the reciprocal axes of the conventional cell."], "structure": {"cell": {"a": 14.013, "b": 7.548, "c": 7.481, "beta": 116.45}, "sites": [["Rb", "4i", 0.2387, 0, 0.6823], ["Ag", "4i", 0.4308, 0, 0.2953], ["Ba", "2a", 0, 0, 0], ["Cl", "4i", 0.2364, 0, 0.115], ["Cl", "8j", 0.0704, 0.2616, 0.3406]], "relaxed_in": "r²SCAN+rVV10", "starting_structure": "a calculated one from the Alexandria database"}, "values": {"band_gap_eV": 4.4, "gap_type": "indirect", "valence_top_at": "zone-boundary point k = (0, 0, 0.5)", "conduction_bottom_at": "Γ", "least_direct_gap_eV": 4.5, "least_direct_gap_at": "Γ", "band_gap_with_spin_orbit_eV": 4.38}, "ground_state": {"method": "r²SCAN+rVV10", "program": "dft", "energy_above_hull_meV_per_atom": 98, "band_gap_eV": 3.41, "magnetic_order": "none"}, "notes_on_the_results": {"notes": ["The gap with spin–orbit coupling is HSE06's, less the 0.02 eV that the coupling takes from the gap in r²SCAN on this structure."], "on_the_method": {"known_error": "In our tests on ten ionic halides to which it gave 4 to 6 eV, HSE06 was 1.1 to 2.6 eV narrower than the measured band gap."}}, "run_times": {"this_property": ["HSE06 single point with band energies (11 atoms, 16 k-points, bands at 3 k-points): 16 s on 16 vCPUs (Intel Xeon).", "r²SCAN single point, 2 runs (11 atoms): 10 s (3×3×3 k-mesh) and 23 s (120 k-points) on 4 vCPUs (Intel Xeon).", "r²SCAN single point with band energies (11 atoms, 3×3×3 k-mesh, bands at 81 k-points): 11 s on 16 vCPUs (Intel Xeon).", "r²SCAN single point with band energies (11 atoms, 3×3×3 k-mesh, bands at 20 k-points): 15 s on 4 vCPUs (Intel Xeon).", "r²SCAN+SOC single point with band energies (11 atoms, 3×3×3 k-mesh, with a search for the band edges over many further k-points): 17 s on 16 vCPUs (Intel Xeon).", "Together these used 15 vCPU-minutes.", "Of these, the runs added for a study of the band edges with spin–orbit coupling (methods run: r²SCAN, r²SCAN+SOC) used 11 vCPU-minutes.", "A calculation may also rest on runs that weren't added for it."]}}